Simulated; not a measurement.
{"formula": "CICl2F3", "space_group": "Cmce", "property": "refractive index and optical absorption", "method": {"name": "r²SCAN+rVV10 by independent particles, moved to HSE06's gap, without excitons, local fields, phonons or spin–orbit coupling", "program": "dft", "known_error": "In our tests on three crystals of molecules or rare-gas atoms the refractive index was 6 to 9% too high, partly because their relaxed cells are denser than the measured ones."}, "notes": ["Local fields, which are strong in a molecule or a molecular ion, would lower the index most along its bonds, and can halve the birefringence. If p, d or f levels of I form a band edge, spin–orbit coupling mixes them, which can brighten a weak or forbidden transition, though not one that parity forbids, and can shrink the spread between polarisations.", "The onsets rest on HSE06's gap, which is too narrow in such crystals, and leave out excitons, which lower a real edge and so take back much of that error, or reverse it. In our two tests, that gap lay 0.3 and 0.4 eV above the measured edge of absorption.", "Coordinates of k are in the reciprocal axes of the conventional cell.", "The remaining notes are on the crystal's structure and ground state.", "In a crystal of molecules, the gap in r²SCAN+rVV10 was typically 35 to 45% narrower than by G₀W₀ in our tests."], "values": {"refractive_index_at_long_wavelengths": 1.91, "electronic_permittivity": 3.65, "refractive_index_at_589_nm": 1.99, "refractive_index_at_589_nm_by_polarisation": {"along a": 1.59, "along b": 2.39, "along c": 1.91}, "birefringence_at_long_wavelengths": 0.684, "birefringence_at_589_nm": 0.8, "abbe_number": 16, "onset_of_direct_absorption_at_1_per_μm_eV": 3.84, "onset_above_band_gap_eV": 0.53, "onset_of_direct_absorption_at_10_per_μm_eV": 4.48, "direct_absorption_at_589_nm_per_μm": 0, "efficiency_of_an_ideal_solar_cell_0.5_μm_thick_by_direct_absorption_percent": 0.3}, "structure": {"cell": {"a": 6.784, "b": 8.006, "c": 20.997}, "sites": [["C", "8f", 0, 0.2033, 0.0654], ["I", "8f", 0, 0.1406, 0.1698], ["Cl", "8f", 0, 0.0536, 0.6932], ["Cl", "8f", 0, 0.1502, 0.8704], ["F", "8f", 0, 0.1345, 0.5569], ["F", "16g", 0.1591, 0.1363, 0.0402]], "relaxed_in": "r²SCAN+rVV10", "starting_structure": "a measured one from the Crystallography Open Database"}, "ground_state": {"method": "r²SCAN+rVV10", "program": "dft", "energy_above_hull_meV_per_atom": 149, "magnetic_order": "none"}, "notes_on_the_results": {"notes": ["Every transition is moved up by 0.87 eV, which makes the least direct gap 3.31 eV, as in HSE06. That is also its band gap.", "The transition across r²SCAN+rVV10's least direct gap, at the zone-boundary point k = (0, 1, 0), is forbidden or nearly so: its Kane energy 2|p|²/m is under 0.01 eV. The first transition at that point whose mean Kane energy is 1 eV or more lies 1.25 eV higher.", "Direct absorption that is under 1 per μm, but can still matter in a thick piece, begins at the least direct gap of 3.31 eV.", "Some polarisation reaches 1 per μm at 3.80 eV, and at 4.47 eV all of them do, a spread of 0.67 eV. By axis, it is first reached at 3.80 eV along a, 3.86 eV along b and 4.47 eV along c. In between, the strongest absorption falls back to 1.8 per μm, at 4.39 eV.", "Up to 10 eV, the mean ε₂, smoothed by 0.1 eV, has peaks of 5.9 at 4.6 eV, 9.5 at 5.4 eV, 1.7 at 7.3 eV and 2.3 at 8.1 eV."]}, "run_times": {"this_property": ["HSE06 single point with band energies (28 atoms, 30 k-points, bands at 5 k-points): 36 s on 32 vCPUs (Intel Xeon).", "r²SCAN+rVV10 single point with independent-particle optics (28 atoms, 32 k-points, 16-point k-mesh for the optics, 221 bands, k·p interpolation between the k-points): 2.2 min on 4 vCPUs (Intel Xeon).", "r²SCAN+rVV10 single point with independent-particle optics (28 atoms, 32 k-points, 1 k-point for the optics, 45 empty bands): 28 s on 16 vCPUs (Intel Xeon).", "Together these used 35 vCPU-minutes."]}}